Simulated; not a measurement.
{"formula": "Hf3MnRu4", "space_group": "P4/mmm", "property": "orbital make-up of the electronic states", "method": {"name": "r²SCAN, with Löwdin's projections of the states", "program": "our DFT code", "known_error": "In our tests on 61 crystals, our DFT code and VASP agreed within 0.05 eV on a centre and 1 point on a share nine times in ten, but another choice of orbitals often changes a share by 10 to 60% of itself, and typically moves a centre by 0.1 eV, or by 0.3 for an early metal's d and 0.7 for a metal's p."}, "notes": ["Our DFT code projects the states on free atoms' orbitals, made orthogonal by Löwdin's method, and our own script averages over energy, so counts and shares are approximate.", "A shell's centre is the mean energy of the middle 80% of its filled states, over all its element's atoms, and its marks are the means around their 10% and 90% points. Its count includes its share of the bonds, so a formally empty shell has one too.", "Energies are from the Fermi level, and states are counted down to −12 eV, or −17 for Hf 5d. A shell may have gaps between its marks, so its centre is a mean and needn't be a level. Weight in a distant band can pull a mark far out, and the centre too.", "Densities of states are of both spins, and are converged to about 5%, except beside narrow peaks and in dips. Those at the Fermi level are averaged over about 0.1 eV, so beside a steep edge they take in its tail.", "The rest of the states lies in shells that aren't named, such as most elements' outer s, or in no orbital, as between the atoms. Most metals' empty p shells aren't projected on, so their neighbours' counts and shares take in part of that weight.", "These states are calculated without spin–orbit coupling, which would split Hf 5d.", "The remaining notes are on the crystal's structure and ground state.", "A non-collinear magnetic order, of which none was calculated, may be lower.", "r²SCAN can give a metal moments that are too large, or that the real one lacks, and can choose the wrong order."], "values": {"filled_shells": {"Hf 5d": {"electrons_per_atom": 2.9, "centre_eV": -2.75, "lower_mark_eV": -4.5, "upper_mark_eV": -0.9}, "Mn 3d": {"electrons_per_atom": 5.5, "centre_eV": -2.74, "lower_mark_eV": -4.3, "upper_mark_eV": -0.8}, "Ru 4d": {"electrons_per_atom": 7.4, "centre_eV": -2.4, "lower_mark_eV": -4.2, "upper_mark_eV": -0.8}}, "states_at_the_fermi_level_per_eV_per_atom": 0.44, "mean_states_per_eV_per_atom_in_ranges_from_the_fermi_level": {"−1.5 to 0 eV": 0.96, "−0.3 to 0 eV": 0.54, "0 to 0.3 eV": 0.33, "0 to 1.5 eV": 0.41}, "shares_at_the_fermi_level_percent": {"Ru 4d": 48, "Hf 5d": 21, "Mn 3d": 11, "the rest": 20}, "states_at_the_fermi_level_per_eV_per_atom_of_its_element": {"Hf 5d": 0.24, "Mn 3d": 0.39, "Ru 4d": 0.42}}, "structure": {"cell": {"a": 3.206, "c": 12.548}, "sites": [["Hf", "1a", 0, 0, 0], ["Hf", "2g", 0, 0, 0.2607], ["Mn", "1b", 0, 0, 0.5], ["Ru", "2h", 0.5, 0.5, 0.1277], ["Ru", "2h", 0.5, 0.5, 0.3829]], "relaxed_in": "r²SCAN", "starting_structure": "a calculated one from the Alexandria database"}, "ground_state": {"method": "r²SCAN", "program": "our DFT code", "energy_above_hull_meV_per_atom": 27, "magnetic_order": "antiferromagnetic"}, "notes_on_the_results": {"notes": ["Within 1.5 eV of the Fermi level the density of states, per eV and atom and averaged over about 0.1 eV, is highest (1.52) at the lower end of that range. Within 1.5 eV of the Fermi level it is lowest (0.22) at +0.35 eV."]}, "run_times": {"this_property": ["Our DFT code, r²SCAN single point with density of states (32 atoms, 96 k-points, 720-point k-mesh for the density of states, spin-polarised): 6.3 min on 16 vCPUs (AMD EPYC)."]}}